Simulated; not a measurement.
{"formula": "Ba2TaN3", "space_group": "Cmce", "property": "Bader charges", "method": {"name": "r²SCAN, with Bader's analysis of the density", "program": "our DFT code", "known_error": "In our tests on over 100 crystals, our DFT code's and VASP's mean charges of an element differed by 0.01 e in the median, and by about 0.3 e at most, in perchlorates, where our DFT code's match a calculation with all the electrons."}, "notes": ["A Bader charge is not an oxidation state: in a salt it's usually smaller, and in an alloy it also counts how the atoms share the space.", "Our own script averages the atoms' charges, and gives any maximum of the density on a bond between two like atoms of a non-metal or metalloid to those atoms.", "The values leave out spin–orbit coupling.", "The remaining notes are on the crystal's structure and ground state.", "One of its competing phases is an azide, and r²SCAN makes azides too stable beside N₂. So an azide can seem stable though the real one would release energy by giving off N₂.", "The gap in r²SCAN is typically 20 to 30% too narrow, by our tests."], "values": {"mean_charges_e": {"Ba": 1.42, "Ta": 2.33, "N": -1.72}, "mean_basin_volumes_Å3": {"Ba": 26.2, "Ta": 12.3, "N": 19.2}}, "structure": {"cell": {"a": 6.17, "b": 11.915, "c": 13.298}, "sites": [["Ba", "8f", 0, 0.0541, 0.1401], ["Ba", "8f", 0, 0.1346, 0.5777], ["Ta", "8f", 0, 0.2474, 0.3351], ["N", "8e", 0.25, 0.2846, 0.25], ["N", "8f", 0, 0.0909, 0.3701], ["N", "8f", 0, 0.1579, 0.9514]], "relaxed_in": "r²SCAN", "starting_structure": "a guess, made by putting other elements into another crystal's structure, and relaxing or resizing it with learned potentials"}, "ground_state": {"method": "r²SCAN", "program": "our DFT code", "energy_above_hull_meV_per_atom": 0, "magnetic_order": "none"}, "run_times": {"this_property": ["Our DFT code, r²SCAN single point with Bader charges (24 atoms, 108 k-points): 20 s on 16 vCPUs (AMD EPYC)."]}}